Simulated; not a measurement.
{"title": "HF replacing Cl on (*Ge)₃GeCl, on Ge(111), with one Cl on each top Ge atom", "sort": "exchange of an end group", "process": "chemical etching, by neutral molecules or atoms in a vacuum, with no ions, light or solvent", "equation": "(*Ge)₃GeCl + HF(g) → (*Ge)₃GeF + HCl(g)", "notation": "A star marks an atom that is bound to the rest of the solid, a dot a dangling bond, and (g) one molecule or atom in the gas.", "surface": "Ge(111), with one Cl on each top Ge atom.", "molecules": ["HF, hydrogen fluoride"], "series": [{"series": "A molecule breaks one of a surface atom's bonds (the proton's relay: none; the surface: Ge(111), with one Cl on each top Ge atom; the site: 1; the bond: to Cl; the atom's end groups: Cl; the atom's bonds to the solid: 3)", "what_changes": "the etchant", "here": "HF"}, {"series": "A molecule breaks one of a surface atom's bonds (the etchant: HF; the proton's relay: none; the atom's end groups: Cl; the atom's bonds to the solid: 3; the kind of bond: an end group's)", "what_changes": "the surface and its site", "here": "Ge(111), with one Cl on each top Ge atom; site 1; (*Ge)₃GeCl; bond to Cl"}], "method": {"slab": "The slab was cut from the bulk crystal, with 3 bilayers and an H-capped back. The lowest bilayer and its H are held. For this record DFT relaxed all but the 27 held atoms of the slab's 72 (Ge₅₄H₉Cl₉), in a periodic cell of 12.00 by 12.00 Å at 120° (1.25 nm²) that is 27.5 Å high. The cell's sides and the held atoms' places were set beforehand, with our DFT code, another plane-wave PAW code.", "dft": "Plane-wave PAW DFT in VASP 6.6.1, with a cutoff of 500 eV, a 2×2 mesh of k-points shifted from Γ by 0.5 and 0.5 of a step, Gaussian smearing of 0.01 eV and a dipole correction. Each gas is one molecule in a box, at the same cutoff. The PAW datasets are VASP's Cl_h, F_GW_new, Ge_GW, Ge_d and H_GW, whose projectors are applied in real space on slabs. Of an element's two, the one with the d shell as valence is for its atoms in the bonds that the search named, those that leave, those bound to N, O or F before the step, and a gas's. Structures were converged on r²SCAN+rVV10's own forces, to 0.03 eV/Å unless a doubt says otherwise, by our optimiser, in which a learned potential only chooses the next point. Each energy is then a single point from a fresh start, with its total moment held at a whole number. Where a closed shell on a slab had orbitals that polarise easily, or a narrow gap, a start with opposed moments was tried too, and a triplet if that won, if the gap was narrow or, in r²SCAN+rVV10, if one atom had filled and empty levels close together. A molecule with a small gap was tried at other total moments. Other methods began from r²SCAN+rVV10's moments, and on a slab kept an open shell's total. The lowest state is given, and that search can miss a lower one. The values in HSE06-D3(BJ), rev-vdW-DF2 and RPBE are such single points on r²SCAN+rVV10's structures, and not those methods' own minima or saddles. RPBE has no dispersion term, so can put a state that dispersion binds, as it does a large adsorbed molecule, far too high. Short launches in RPBE start each run, seed its spins, and print the charges of r²SCAN+rVV10's orbitals, which they then hold still. Their energies and forces, of which VASP can warn, aren't used. HSE06's exact exchange is on VASP's coarser grid (PRECFOCK = Fast), which by an estimate puts about 1% of such cases off by 0.02 to 0.05 eV, or over 10% of a small value.", "search": "Paths were searched with the potential PET-MAD (PET-MAD-S 1.6, learned from r²SCAN without spin), with D3(BJ) added. From 1 choice of reacting atoms it relaxed 97 poses with the bonds half made, tried to climb from 3 of them to saddles, and drove the bonds from 10 other starts, and found 13 paths, repeats included. 3 of the lowest paths were then tried in DFT. The record gives one that runs downhill from the gas if there is one, and otherwise the lowest, preferring those without side reactions. Each saddle has a negative curvature in DFT, and was followed down on both sides. A lower path, or another reaction altogether, may exist. Any barrier between the gas and the path's start wasn't searched for in DFT. Beside those counts, a second search from 23 new starts, with another learned potential, offered DFT one further path. The lowest product was also sought by a second search, from new starts.", "clusters": "A value “on a cluster” is the slab's in HSE06-D3(BJ), plus the named method's less HSE06-D3(BJ)'s on H10ClFGe4, which is cut from each structure around the reacting atoms, with H on its 9 cut bonds. A gas is its own cluster. Those runs are PySCF's, all-electron and scalar-relativistic (X2C), with density fitting and no counterpoise correction. The functionals are in x2c-TZVPPall with added diffuse functions, and the VV10 and rVV10 terms are evaluated on densities that were converged without them. CCSD(T) is on restricted Hartree–Fock orbitals in x2c-TZVPPall, with a frozen core, and without the empty natural orbitals that MP2 and HSE06 hardly fill. MP2 adds those orbitals and the step to x2c-QZVPPall with diffuse functions, without extrapolating. Whatever the cluster leaves out, such as most of a molecule's binding by dispersion, stays the hybrid's. As a test of the cut, the change from r²SCAN+rVV10 to HSE06-D3(BJ) in the barrier differs by 0.02 eV between cluster and slab, or 2% of that value. In six steps of deposition, ωB97M-V's values on a cluster lay a mean 0.07 eV (6%) from its values on the whole slab in our DFT code, mostly binding more, and 0.19 eV (25%) for one adsorption.", "zero_point_terms": "They are harmonic, from the vibrations of 7 atoms at and around the reacting bonds, with all the others held. DFT's are from central differences of 0.03 Å, which soften the turning of an X–H, so that a free H₂'s or HF's reads up to about 200i cm⁻¹. "}, "known_errors": ["Where 17 saddles from the same search were set against experiments, mostly for small molecules on silicon and metals, r²SCAN+rVV10's energy from the gas was off by 0.38 eV on average (70% of their mean size), and too low in 16. Against seven measured activation energies of eliminations from silanes, halodisilanes and germanes in the gas, r²SCAN+rVV10 with zero-point terms was off by 0.18 eV on average (8%), and missed our mark on the changes between like reactions (0.28 eV off, or about 100% of their mean size). On those molecules ωB97M-V (7%) and CCSD(T) (5%) met our marks. The highest step of one atom's removal didn't predict the measured activation energies of eight whole etches of Si and SiO₂, and missed our mark. Three of those, all by halogens or their atoms, had a stage for which no path to a stable product was found, and the other five were off by 0.8 eV on average (about 80%). These checks, and any counts of repeated searches, are from calculations in our DFT code, another code. The quickest 26 of 28 steps that were searched afresh in both codes had the same sort of outcome, though in one a search found only a part of the path. Their r²SCAN+rVV10 barriers and other energies differed by a mean 0.018 eV (under 2%), and by at most 0.05 eV but for two reaction energies (0.13 and 0.28 eV), whose searches probably found different products. The other 2 weren't compared.", "In a random 44 steps with a whole barrier, a harder search from another seed moved that by a mean 0.04 eV (3%), and lowered no highest saddle by over 0.05 eV, but in two it found only a barrier 0.3 or 0.5 eV (5 or 48%) higher. Of eight with a partial or stray path, it lowered one by 1.05 eV (75% of those barriers' mean). Of 11 with no barrier, it gave a saddle in one. ", "Energies are electronic ones, extrapolated to no smearing, with no zero-point, thermal or entropy terms and no spin–orbit coupling. They hold for this slab and coverage, and the slab's size wasn't varied for this case."], "reacting_bonds": {"mechanism_searched": "The reacting Ge atom gains F, and the Cl atom from which it parts gains H.", "site_and_mechanism": "directly", "bonds_to_form": ["Ge46–F73", "Cl64–H74"], "bonds_to_break": ["F73–H74", "Ge46–Cl64"]}, "outcome": "One saddle was found on the path.", "values": [{"quantity": "barrier", "definition": "The energy of the saddle less that of the adsorbed complex. The path itself starts 0.23 eV above the latter, and no barrier between those two was calculated.", "eV": {"r²SCAN+rVV10": 1.12, "CCSD(T) on a cluster": 1.51, "HSE06-D3(BJ)": 1.33, "rev-vdW-DF2": 1.04, "RPBE": 1.41, "ωB97M-V on a cluster": 1.34}, "agreement": "The slab's 3 methods with dispersion span 0.29 eV, or 26% of r²SCAN+rVV10's value.", "zero_point_term_to_add_eV": {"r²SCAN+rVV10": -0.08}}, {"quantity": "saddle's energy from the gas", "definition": "The energy of the saddle less that of the reactants apart. It's negative where the saddle lies below the gas's level.", "eV": {"r²SCAN+rVV10": 0.95, "CCSD(T) on a cluster": 1.4, "HSE06-D3(BJ)": 1.2, "rev-vdW-DF2": 0.91, "RPBE": 1.44, "ωB97M-V on a cluster": 1.22}, "agreement": "The slab's 3 methods with dispersion agree on the sign, and span 0.29 eV, or 31% of r²SCAN+rVV10's value. RPBE, without dispersion, has the same sign as r²SCAN+rVV10.", "zero_point_term_to_add_eV": {"r²SCAN+rVV10": -0.05}}, {"quantity": "reverse barrier", "definition": "The energy of the saddle less that of the path's end.", "eV": {"r²SCAN+rVV10": 0.83, "CCSD(T) on a cluster": 1.19, "HSE06-D3(BJ)": 0.95, "rev-vdW-DF2": 0.74, "RPBE": 1.29, "ωB97M-V on a cluster": 1.04}, "agreement": "The slab's 3 methods with dispersion span 0.21 eV, or 25% of r²SCAN+rVV10's value.", "zero_point_term_to_add_eV": {"r²SCAN+rVV10": -0.04}}, {"quantity": "adsorption energy", "definition": "The energy of the adsorbed complex less that of the reactants apart. It's negative where the gas binds, before it reacts. Only places near the reacting sites were searched.", "eV": {"r²SCAN+rVV10": -0.17, "CCSD(T) on a cluster": -0.11, "HSE06-D3(BJ)": -0.13, "rev-vdW-DF2": -0.13, "RPBE": 0.02, "ωB97M-V on a cluster": -0.12}, "agreement": "The slab's 3 methods with dispersion agree on the sign, and span 0.04 eV, or 24% of r²SCAN+rVV10's value.", "zero_point_term_to_add_eV": {"r²SCAN+rVV10": 0.03}}, {"quantity": "reaction energy", "definition": "The energy of the products apart less that of the reactants apart. It's negative where the step releases energy. The surface after was relaxed from this path's end, and may not be in its lowest form.", "eV": {"r²SCAN+rVV10": 0.35, "CCSD(T) on a cluster": 0.43, "HSE06-D3(BJ)": 0.49, "rev-vdW-DF2": 0.38, "RPBE": 0.16, "ωB97M-V on a cluster": 0.4}, "agreement": "The slab's 3 methods with dispersion agree on the sign, and span 0.14 eV, or 40% of r²SCAN+rVV10's value. RPBE, without dispersion, has the same sign as r²SCAN+rVV10.", "zero_point_term_to_add_eV": {"r²SCAN+rVV10": -0.04}}, {"quantity": "reaction energy before anything leaves", "definition": "The energy of the path's end less that of the reactants apart.", "eV": {"r²SCAN+rVV10": 0.12, "CCSD(T) on a cluster": 0.21, "HSE06-D3(BJ)": 0.25, "rev-vdW-DF2": 0.17, "RPBE": 0.14, "ωB97M-V on a cluster": 0.18}, "agreement": "The slab's 3 methods with dispersion agree on the sign, and span 0.13 eV, or 108% of r²SCAN+rVV10's value. RPBE, without dispersion, has the same sign as r²SCAN+rVV10.", "zero_point_term_to_add_eV": {"r²SCAN+rVV10": -0.01}}, {"quantity": "desorption energy of what leaves", "definition": "The energy of the products apart less that of the path's end. It includes the surface's relaxation afterwards, and no barrier to it was searched for.", "eV": {"r²SCAN+rVV10": 0.23, "CCSD(T) on a cluster": 0.22, "HSE06-D3(BJ)": 0.24, "rev-vdW-DF2": 0.22, "RPBE": 0.02, "ωB97M-V on a cluster": 0.22}, "agreement": "The slab's 3 methods with dispersion agree on the sign, and span 0.02 eV, or 9% of r²SCAN+rVV10's value.", "zero_point_term_to_add_eV": {"r²SCAN+rVV10": -0.03}}], "rate_constants": {"about": "log₁₀ of rates in s⁻¹ over one saddle at one site, by harmonic transition-state theory. Each takes its method's energies, and r²SCAN+rVV10's quantum vibrations of the atoms that the zero-point terms cover, with those under 50 cm⁻¹ raised to that. The spread is that of the methods with dispersion. It isn't the whole error, since tunnelling, other paths, anharmonic motion and the other atoms' entropy are left out. None is given where a barrier is too low for the theory, or from a molecule that the method binds by under 3kT. They haven't been checked against measurements, and aren't rates of growth or etching.", "tables": [{"of": "From the gas over the saddle. It's for a free site and an ideal gas at 1 Torr, and holds while adsorbed molecules mostly desorb again. None is given where they would mostly fill the site.", "rates": [{"celsius": 25, "log10_per_second": {"r²SCAN+rVV10": -12.3, "CCSD(T) on a cluster": -19.9, "HSE06-D3(BJ)": -16.5, "rev-vdW-DF2": -11.6, "RPBE": -20.5, "ωB97M-V on a cluster": -16.8}, "spread_in_decades": 8.3}, {"celsius": 250, "log10_per_second": {"r²SCAN+rVV10": -5.9, "CCSD(T) on a cluster": -10.2, "HSE06-D3(BJ)": -8.3, "rev-vdW-DF2": -5.5, "RPBE": -10.6, "ωB97M-V on a cluster": -8.5}, "spread_in_decades": 4.7}, {"celsius": 600, "log10_per_second": {"r²SCAN+rVV10": -2.4, "CCSD(T) on a cluster": -5.0, "HSE06-D3(BJ)": -3.9, "rev-vdW-DF2": -2.2, "RPBE": -5.2, "ωB97M-V on a cluster": -4.0}, "spread_in_decades": 2.8}]}, {"of": "From the adsorbed complex over the saddle. The molecule can desorb instead, so this doesn't rank gases by how readily they react.", "rates": [{"celsius": 25, "log10_per_second": {"r²SCAN+rVV10": -6.3, "CCSD(T) on a cluster": -12.8, "HSE06-D3(BJ)": -9.8, "rev-vdW-DF2": -4.9, "RPBE": null, "ωB97M-V on a cluster": -10.0}, "spread_in_decades": 7.9}, {"celsius": 250, "log10_per_second": {"r²SCAN+rVV10": 1.0, "CCSD(T) on a cluster": null, "HSE06-D3(BJ)": null, "rev-vdW-DF2": null, "RPBE": null, "ωB97M-V on a cluster": null}}]}, {"of": "Backwards from the path's end over the saddle. The molecule can desorb instead, so this doesn't rank gases by how readily they react.", "rates": [{"celsius": 25, "log10_per_second": {"r²SCAN+rVV10": -1.7, "CCSD(T) on a cluster": -7.8, "HSE06-D3(BJ)": -3.8, "rev-vdW-DF2": -0.3, "RPBE": null, "ωB97M-V on a cluster": -5.3}, "spread_in_decades": 7.5}, {"celsius": 250, "log10_per_second": {"r²SCAN+rVV10": 3.8, "CCSD(T) on a cluster": 0.4, "HSE06-D3(BJ)": 2.7, "rev-vdW-DF2": 4.7, "RPBE": null, "ωB97M-V on a cluster": 1.8}, "spread_in_decades": 4.3}]}]}, "notes": ["A separate search over sites and conformers found no product of this equation alone that lies more than 0.05 eV below this path's."], "states": {"about": "All of these are r²SCAN+rVV10's, unless a key names another method. An atom's number is its place in the cell, and a bonded neighbour is any atom within about 1.3 times the sum of the covalent radii, which at a saddle can be a mere contact. Energies count from the surface before the step, with any arriving gas far away. An imaginary wavenumber is from DFT's curvature along a direction that the optimiser's model gave, so its size is roughly a lower limit. Stiff vibrations are the harmonic ones above 1300 cm⁻¹, of the atoms around the reacting bonds alone. A slab's gap and edges are those of the whole thin slab at its k-points, surface states and underside included, so they aren't the material's own. Those points omit Γ, so they can overstate even the slab's gap, and serve only to compare states. Where a molecule has no bound empty level, its LUMO is a state of its box. The dipole is the whole cell's, and is positive where its positive end is on top. Bader's charges are left out where their basins were doubtful, and on a slab with covalent bonds between like atoms, where their signs can mislead. Hirshfeld's are on another scale, and are usually several times smaller. ", "in_order": [{"state": "the surface before the step", "is": "a minimum", "lengths_Å": {"Ge46–Cl64": 2.16}, "bonded_neighbours_Å": {"Ge46": "Cl64 2.16, Ge39 2.44, Ge40 2.44, Ge37 2.44", "Cl64": "Ge46 2.16"}, "hirshfeld_charges_e": {"Ge46": 0.11, "Cl64": -0.1}, "gap_eV": {"r²SCAN+rVV10": 1.37, "HSE06-D3(BJ)": 1.72}, "band_edges_from_the_vacuum_eV": {"r²SCAN+rVV10": {"highest_filled": -6.27, "lowest_empty": -4.91}, "HSE06-D3(BJ)": {"highest_filled": -6.53, "lowest_empty": -4.81}}, "dipole_e_Å": -1.18}, {"state": "the arriving gas", "is": "a molecule of HF", "lengths_Å": {"F73–H74": 0.92}, "stiff_vibrations_per_cm": [4055], "bonded_neighbours_Å": {"F73": "H74 0.92", "H74": "F73 0.92"}, "hirshfeld_charges_e": {"F73": -0.22, "H74": 0.22}, "homo_lumo_gap_eV": {"r²SCAN+rVV10": 9.72, "HSE06-D3(BJ)": 10.73}}, {"state": "the adsorbed complex", "is": "a minimum off the path, the lowest that was found with the gas whole, which may lie at another site", "energy_eV": -0.17, "lengths_Å": {"F73–H74": 0.93, "H74–Cl64": 2.48, "H74–Cl68": 2.8}, "stiff_vibrations_per_cm": [3941], "bonded_neighbours_Å": {"Cl64": "Ge46 2.17", "Cl68": "Ge50 2.16", "F73": "H74 0.93", "H74": "F73 0.93"}, "hirshfeld_charges_e": {"Cl64": -0.08, "Cl68": -0.08, "F73": -0.23, "H74": 0.13}, "gap_eV": {"r²SCAN+rVV10": 1.37, "HSE06-D3(BJ)": 1.72}, "dipole_e_Å": -1.5}, {"state": "the path's start", "is": "a minimum", "energy_eV": 0.06, "lengths_Å": {"Ge46–F73": 2.99, "Cl64–H74": 1.97, "F73–H74": 0.95, "Ge46–Cl64": 2.22}}, {"state": "the saddle", "is": "a saddle", "energy_eV": 0.95, "lengths_Å": {"Ge46–F73": 2.0, "Cl64–H74": 1.45, "F73–H74": 1.25, "Ge46–Cl64": 2.68}, "angles_deg": {"H74–F73–Ge46": 88, "Cl64–Ge46–F73": 65, "F73–H74–Cl64": 146, "Ge46–Cl64–H74": 60}, "imaginary_wavenumber_per_cm": 422, "stiff_vibrations_per_cm": [1413], "bonded_neighbours_Å": {"Ge46": "F73 2.00, Ge40 2.43, Ge39 2.43, Ge37 2.48, Cl64 2.68", "Cl64": "H74 1.45, Ge46 2.68", "F73": "H74 1.25, Ge46 2.00", "H74": "F73 1.25, Cl64 1.45"}, "hirshfeld_charges_e": {"Ge46": 0.17, "Cl64": -0.08, "F73": -0.17, "H74": 0.08}, "gap_eV": {"r²SCAN+rVV10": 1.29, "HSE06-D3(BJ)": 1.66}, "dipole_e_Å": -1.16}, {"state": "the path's end", "is": "a minimum", "energy_eV": 0.12, "lengths_Å": {"Ge46–F73": 1.76, "Cl64–H74": 1.28, "F73–H74": 1.94, "Ge46–Cl64": 4.87}, "stiff_vibrations_per_cm": [2877], "bonded_neighbours_Å": {"Ge46": "F73 1.76, Ge39 2.43, Ge40 2.43, Ge37 2.43", "Cl64": "H74 1.28", "F73": "Ge46 1.76", "H74": "Cl64 1.28"}, "hirshfeld_charges_e": {"Ge46": 0.19, "Cl64": -0.14, "F73": -0.2, "H74": 0.07}, "gap_eV": {"r²SCAN+rVV10": 1.37, "HSE06-D3(BJ)": 1.72}, "dipole_e_Å": -1.45}, {"state": "the surface after the step", "is": "a minimum", "lengths_Å": {"Ge46–F73": 1.75}, "bonded_neighbours_Å": {"Ge46": "F73 1.75, Ge40 2.43, Ge39 2.43, Ge37 2.44", "F73": "Ge46 1.75"}, "hirshfeld_charges_e": {"Ge46": 0.19, "F73": -0.23}, "gap_eV": {"r²SCAN+rVV10": 1.37, "HSE06-D3(BJ)": 1.72}, "band_edges_from_the_vacuum_eV": {"r²SCAN+rVV10": {"highest_filled": -6.36, "lowest_empty": -4.99}, "HSE06-D3(BJ)": {"highest_filled": -6.63, "lowest_empty": -4.9}}, "dipole_e_Å": -1.24}, {"state": "the leaving gas", "is": "a molecule of HCl", "lengths_Å": {"Cl64–H74": 1.28}, "stiff_vibrations_per_cm": [2978], "bonded_neighbours_Å": {"Cl64": "H74 1.28", "H74": "Cl64 1.28"}, "hirshfeld_charges_e": {"Cl64": -0.11, "H74": 0.11}, "homo_lumo_gap_eV": {"r²SCAN+rVV10": 7.8, "HSE06-D3(BJ)": 8.31}}]}, "structures": {"about": "Positions in Å of the reacting groups and the atoms that hold them, with the vacuum along +z. The minima and saddles are r²SCAN+rVV10's. The slab is periodic in its plane, so two bonded atoms may be printed a cell apart.", "the path's start": "Ge37 1.97 8.10 14.01; Ge39 4.01 4.61 14.12; Ge40 6.01 8.08 14.12; Ge46 3.95 6.96 14.80; Cl64 3.65 7.13 16.99; F73 6.06 5.74 16.53; H74 5.36 6.14 17.03", "the saddle": "Ge37 2.04 8.06 14.15; Ge39 4.01 4.58 14.05; Ge40 6.04 8.09 14.05; Ge46 4.09 6.88 14.86; Cl64 3.21 7.38 17.34; F73 5.27 6.20 16.33; H74 4.46 6.67 17.16", "the path's end": "Ge37 1.99 8.08 14.06; Ge39 4.00 4.60 14.06; Ge40 6.01 8.09 14.05; Ge46 4.00 6.92 14.77; Cl64 4.10 8.24 19.46; F73 4.01 6.90 16.54; H74 4.09 7.76 18.27"}, "run_times": ["search for the step's paths with the learned potential PET-MAD and D3(BJ) (74 atoms): 549 s on 16 vCPUs (AMD EPYC).", "starts for a second search with the learned potential PET-MAD and D3(BJ) (74 atoms): 121 s on 8 vCPUs (AMD EPYC).", "searches for saddles and their ends with a learned potential, and not DFT (74 atoms): 22 s on one shared H100.", "single points on a second search's paths with the learned potential PET-MAD and D3(BJ) (74 atoms): 46 s on 4 vCPUs (AMD EPYC).", "search for the lowest product with the learned potential PET-MAD and D3(BJ) (74 atoms): 101 s on 16 vCPUs (AMD EPYC).", "first guesses at the step's saddles with the learned potential PET-MAD and D3(BJ) (74 atoms): 83 s on 16 vCPUs (AMD EPYC).", "relaxations with a learned potential, and not DFT (72 atoms): 10 s on one shared H100.", "checks of the proposed structures with the learned potential PET-MAD and D3(BJ) (74 atoms): 18 s on 8 vCPUs (Intel Xeon).", "single points of a molecule or a capped cluster in HSE06-D3(BJ), ωB97M-V, r²SCAN+rVV10, in a triple-zeta basis, in PySCF, 7 runs (2 to 16 atoms): 10 to 190 s each on 8 vCPUs (AMD EPYC).", "CCSD(T) of a molecule or a capped cluster in a triple-zeta basis, with MP2 in a quadruple-zeta one, in PySCF, 5 runs (14 to 16 atoms): 553 to 1,515 s each on 16 vCPUs (AMD EPYC).", "CCSD(T) of a molecule or a capped cluster in a triple-zeta basis, with MP2 in a quadruple-zeta one, in PySCF, 2 runs (2 atoms): 8 to 10 s each on 8 vCPUs (AMD EPYC)."]}